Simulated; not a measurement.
{"title": "HCl breaking the Si–Ge dimer bond of (*Ge)₂(*GeH)Si(OH), on Si₀.₅Ge₀.₅(100), with OH on each dimer's Si and H on its Ge, on alternate sides of the row, at site 4", "sort": "cleavage of a dimer bond", "process": "chemical etching, by neutral molecules or atoms in a vacuum, with no ions, light or solvent", "equation": "(*Ge)₂(*GeH)Si(OH) + HCl(g) → (*Ge)₂SiCl(OH) + *GeH₂", "notation": "A star marks an atom that is bound to the rest of the solid, a dot a dangling bond, and (g) one molecule or atom in the gas.", "surface": "Si₀.₅Ge₀.₅(100), with OH on each dimer's Si and H on its Ge, on alternate sides of the row.", "molecules": ["HCl, hydrogen chloride"], "series": [{"series": "A molecule breaks one of a surface atom's bonds (the proton's relay: none; the surface: Si₀.₅Ge₀.₅(100), with OH on each dimer's Si and H on its Ge, on alternate sides of the row; the site: 4; the bond: to *GeH (a dimer bond); the atom's end groups: (OH); the atom's bonds to the solid: 3)", "what_changes": "the etchant", "here": "HCl"}, {"series": "A molecule breaks one of a surface atom's bonds (the etchant: HCl; the proton's relay: none; the surface: Si₀.₅Ge₀.₅(100), with OH on each dimer's Si and H on its Ge, on alternate sides of the row; the site: 4; the atom's end groups: (OH); the atom's bonds to the solid: 3; the kind of bond: one to the solid)", "what_changes": "the bond", "here": "to *GeH (a dimer bond)"}, {"series": "A molecule breaks one of a surface atom's bonds (the etchant: HCl; the proton's relay: none; the atom's end groups: (OH); the atom's bonds to the solid: 3; the kind of bond: one to the solid)", "what_changes": "the surface and its site, and where an atom has unlike bonds the one that breaks", "here": "Si₀.₅Ge₀.₅(100), with OH on each dimer's Si and H on its Ge, on alternate sides of the row; site 4; (*Ge)₂(*GeH)Si(OH); bond to *GeH (a dimer bond)"}], "method": {"slab": "The slab was cut from the bulk crystal, with 7 atomic layers and an H-capped back. The lowest 2 layers and their H are held. The best arrangements from annealing with the learned potential PET-MAD-S were at most 0.01 eV lower in DFT. For this record DFT relaxed all but the 32 held atoms of the slab's 84 (Ge₂₈Si₂₈H₂₄O₄), in a periodic cell of 11.07 by 11.07 Å at 90° (1.22 nm²) that is 25 Å high. The cell's sides and the held atoms' places were set beforehand, with our DFT code, another plane-wave PAW code.", "dft": "Plane-wave PAW DFT in VASP 6.6.1, with a cutoff of 500 eV, a 2×2 mesh of k-points shifted from Γ by 0.5 and 0.5 of a step, Gaussian smearing of 0.01 eV and a dipole correction. Each gas is one molecule in a box, at the same cutoff. The PAW datasets are VASP's Cl_h, Ge_GW, Ge_d, H_GW, O_GW_new and Si, whose projectors are applied in real space on slabs. Of an element's two, the one with the d shell as valence is for its atoms in the bonds that the search named, those that leave, those bound to N, O or F before the step, and a gas's. Structures were converged on r²SCAN+rVV10's own forces, to 0.03 eV/Å unless a doubt says otherwise, by our optimiser, in which a learned potential only chooses the next point. Each energy is then a single point from a fresh start, with its total moment held at a whole number. Where a closed shell on a slab had orbitals that polarise easily, or a narrow gap, a start with opposed moments was tried too, and a triplet if that won, if the gap was narrow or, in r²SCAN+rVV10, if one atom had filled and empty levels close together. A molecule with a small gap was tried at other total moments. Other methods began from r²SCAN+rVV10's moments, and on a slab kept an open shell's total. The lowest state is given, and that search can miss a lower one. The values in HSE06-D3(BJ), rev-vdW-DF2 and RPBE are such single points on r²SCAN+rVV10's structures, and not those methods' own minima or saddles. RPBE has no dispersion term, so can put a state that dispersion binds, as it does a large adsorbed molecule, far too high. Short launches in RPBE start each run, seed its spins, and print the charges of r²SCAN+rVV10's orbitals, which they then hold still. Their energies and forces, of which VASP can warn, aren't used. HSE06's exact exchange is on VASP's coarser grid (PRECFOCK = Fast), which by an estimate puts about 1% of such cases off by 0.02 to 0.05 eV, or over 10% of a small value.", "search": "Paths were searched with the potential PET-MAD (PET-MAD-S 1.6, learned from r²SCAN without spin), with D3(BJ) added. From 1 choice of reacting atoms it relaxed 312 poses with the bonds half made, tried to climb from 30 of them to saddles, and drove the bonds from 30 other starts, and found 5 paths, repeats included. 2 of the lowest paths were then tried in DFT. A path, or another reaction altogether, may exist. Beside those counts, a second search from 36 new starts, with another learned potential, offered DFT one further path.", "zero_point_terms": "They are harmonic, from the vibrations of 11 atoms at and around the reacting bonds, with all the others held. DFT's are from central differences of 0.03 Å, which soften the turning of an X–H, so that a free H₂'s or HF's reads up to about 200i cm⁻¹. "}, "known_errors": ["Where 17 saddles from the same search were set against experiments, mostly for small molecules on silicon and metals, r²SCAN+rVV10's energy from the gas was off by 0.38 eV on average (70% of their mean size), and too low in 16. Against seven measured activation energies of eliminations from silanes, halodisilanes and germanes in the gas, r²SCAN+rVV10 with zero-point terms was off by 0.18 eV on average (8%), and missed our mark on the changes between like reactions (0.28 eV off, or about 100% of their mean size). On those molecules ωB97M-V (7%) and CCSD(T) (5%) met our marks. The highest step of one atom's removal didn't predict the measured activation energies of eight whole etches of Si and SiO₂, and missed our mark. Three of those, all by halogens or their atoms, had a stage for which no path to a stable product was found, and the other five were off by 0.8 eV on average (about 80%). These checks, and any counts of repeated searches, are from calculations in our DFT code, another code. The quickest 26 of 28 steps that were searched afresh in both codes had the same sort of outcome, though in one a search found only a part of the path. Their r²SCAN+rVV10 barriers and other energies differed by a mean 0.018 eV (under 2%), and by at most 0.05 eV but for two reaction energies (0.13 and 0.28 eV), whose searches probably found different products. The other 2 weren't compared.", "In a random 44 steps with a whole barrier, a harder search from another seed moved that by a mean 0.04 eV (3%), and lowered no highest saddle by over 0.05 eV, but in two it found only a barrier 0.3 or 0.5 eV (5 or 48%) higher. Of eight with a partial or stray path, it lowered one by 1.05 eV (75% of those barriers' mean). Of 11 with no barrier, it gave a saddle in one. ", "Energies are electronic ones, extrapolated to no smearing, with no zero-point, thermal or entropy terms and no spin–orbit coupling. They hold for this slab and coverage, and the slab's size wasn't varied for this case."], "doubts": ["The alloy is one random arrangement, with each layer half Ge and every dimer Si–Ge, whereas Ge gathers at a real face."], "reacting_bonds": {"mechanism_searched": "The reacting Si atom gains Cl, and the Ge atom from which it parts gains H.", "where_the_product's_search_began": "directly", "bonds_to_form": ["Si53–Cl85", "Ge50–H86"], "bonds_to_break": ["Cl85–H86", "Si53–Ge50"]}, "outcome": "No path for this step was found, so the barrier is unknown. The search ended thus: “A fragment took another site first.” The product is the lowest that a separate search with the potential found, relaxed by DFT.", "values": [{"quantity": "barrier", "definition": "No path was found.", "eV": null}, {"quantity": "adsorption energy", "definition": "The energy of the adsorbed complex less that of the reactants apart. It's negative where the gas binds, before it reacts. Only places near the reacting sites were searched.", "eV": {"r²SCAN+rVV10": -0.47, "HSE06-D3(BJ)": -0.47, "rev-vdW-DF2": -0.46, "RPBE": -0.13}, "agreement": "The slab's 3 methods with dispersion agree on the sign, and span 0.01 eV, or 2% of r²SCAN+rVV10's value. RPBE, without dispersion, has the same sign as r²SCAN+rVV10.", "zero_point_term_to_add_eV": {"r²SCAN+rVV10": 0.07}}, {"quantity": "reaction energy", "definition": "The energy of the surface after the step less that of the reactants apart. It's negative where the step releases energy.", "eV": {"r²SCAN+rVV10": -1.03, "HSE06-D3(BJ)": -0.98, "rev-vdW-DF2": -0.93, "RPBE": -0.31}, "agreement": "The slab's 3 methods with dispersion agree on the sign, and span 0.10 eV, or 10% of r²SCAN+rVV10's value. RPBE, without dispersion, has the same sign as r²SCAN+rVV10.", "zero_point_term_to_add_eV": {"r²SCAN+rVV10": 0.07}}], "states": {"about": "All of these are r²SCAN+rVV10's, unless a key names another method. An atom's number is its place in the cell, and a bonded neighbour is any atom within about 1.3 times the sum of the covalent radii, which at a saddle can be a mere contact. Energies count from the surface before the step, with any arriving gas far away. Stiff vibrations are the harmonic ones above 1300 cm⁻¹, of the atoms around the reacting bonds alone. A slab's gap and edges are those of the whole thin slab at its k-points, surface states and underside included, so they aren't the material's own. Those points omit Γ, so they can overstate even the slab's gap, and serve only to compare states. Where a molecule has no bound empty level, its LUMO is a state of its box. The dipole is the whole cell's, and is positive where its positive end is on top. Bader's charges are left out where their basins were doubtful, and on a slab with covalent bonds between like atoms, where their signs can mislead. Hirshfeld's are on another scale, and are usually several times smaller. ", "in_order": [{"state": "the surface before the step", "is": "a minimum", "lengths_Å": {"Si53–Ge50": 2.46}, "stiff_vibrations_per_cm": [2036, 3805], "bonded_neighbours_Å": {"Ge50": "H75 1.54, Si47 2.40, Si42 2.41, Si53 2.46", "Si53": "O79 1.66, Ge46 2.39, Ge45 2.39, Ge50 2.46"}, "hirshfeld_charges_e": {"Ge50": 0.04, "Si53": 0.18}, "gap_eV": {"r²SCAN+rVV10": 1.49, "HSE06-D3(BJ)": 1.89}, "band_edges_from_the_vacuum_eV": {"r²SCAN+rVV10": {"highest_filled": -4.72, "lowest_empty": -3.24}, "HSE06-D3(BJ)": {"highest_filled": -4.99, "lowest_empty": -3.1}}, "dipole_e_Å": 0.22}, {"state": "the arriving gas", "is": "a molecule of HCl", "lengths_Å": {"Cl85–H86": 1.28}, "stiff_vibrations_per_cm": [2979], "bonded_neighbours_Å": {"Cl85": "H86 1.28", "H86": "Cl85 1.28"}, "hirshfeld_charges_e": {"Cl85": -0.11, "H86": 0.11}, "homo_lumo_gap_eV": {"r²SCAN+rVV10": 7.79, "HSE06-D3(BJ)": 8.3}}, {"state": "the adsorbed complex", "is": "a minimum off the path, the lowest that was found with the gas whole, which may lie at another site", "energy_eV": -0.47, "lengths_Å": {"Cl85–H86": 1.33, "H86–O82": 1.7, "Cl85–H80": 2.5}, "stiff_vibrations_per_cm": [2055, 2307, 3703], "bonded_neighbours_Å": {"H80": "O79 0.97", "O82": "H83 0.96, Si55 1.69", "Cl85": "H86 1.33", "H86": "Cl85 1.33"}, "hirshfeld_charges_e": {"H80": 0.13, "O82": -0.25, "Cl85": -0.11, "H86": 0.07}, "gap_eV": {"r²SCAN+rVV10": 1.48, "HSE06-D3(BJ)": 1.88}, "dipole_e_Å": 0.02}, {"state": "the surface after the step", "is": "a minimum", "energy_eV": -1.03, "lengths_Å": {"Si53–Cl85": 2.07, "Ge50–H86": 1.52, "Cl85–H86": 2.72, "Si53–Ge50": 4.41}, "stiff_vibrations_per_cm": [2024, 2156, 3781], "bonded_neighbours_Å": {"Ge50": "H86 1.52, H75 1.55, Si47 2.39, Si42 2.40", "Si53": "O79 1.65, Cl85 2.07, Ge46 2.38, Ge45 2.39", "Cl85": "Si53 2.07", "H86": "Ge50 1.52"}, "hirshfeld_charges_e": {"Ge50": 0.1, "Si53": 0.24, "Cl85": -0.09, "H86": -0.06}, "gap_eV": {"r²SCAN+rVV10": 1.52, "HSE06-D3(BJ)": 1.92}, "band_edges_from_the_vacuum_eV": {"r²SCAN+rVV10": {"highest_filled": -4.81, "lowest_empty": -3.29}, "HSE06-D3(BJ)": {"highest_filled": -5.08, "lowest_empty": -3.15}}, "dipole_e_Å": 0.14}]}, "structures": {"about": "Positions in Å of the reacting groups and the atoms that hold them, with the vacuum along +z. The minima and saddles are r²SCAN+rVV10's. The slab is periodic in its plane, so two bonded atoms may be printed a cell apart.", "the surface before the step": "Si42 6.98 6.84 13.84; Ge45 9.64 4.22 13.87; Ge46 12.36 6.98 13.94; Si47 9.76 9.61 13.93; Ge50 8.80 7.77 15.12; Si53 10.53 6.03 15.15; H75 8.36 8.13 16.56; O79 10.88 5.49 16.68", "the surface after the step": "Si42 6.95 6.87 13.87; Ge45 9.65 4.17 13.86; Ge46 12.40 6.98 13.95; Si47 9.75 9.68 13.94; Ge50 8.07 8.53 15.19; Si53 11.17 5.40 15.23; H75 6.97 9.62 15.32; O79 12.35 4.40 15.81; Cl85 10.19 6.12 16.92; H86 8.41 8.14 16.63"}, "run_times": ["search for the step's paths with the learned potential PET-MAD and D3(BJ), 2 runs (86 atoms): 4,370 to 4,672 s each on 16 vCPUs (AMD EPYC).", "starts for a second search with the learned potential PET-MAD and D3(BJ), 2 runs (86 atoms): 270 to 421 s each on 8 vCPUs (AMD EPYC).", "searches for saddles and their ends with a learned potential, and not DFT, 2 runs (86 atoms): 93 to 166 s each on one shared H100.", "single points on a second search's paths with the learned potential PET-MAD and D3(BJ), 2 runs (86 atoms): 37 to 48 s each on 4 vCPUs (AMD EPYC, Intel Xeon).", "r²SCAN+rVV10 relaxation in VASP, with the learned potential PET-MAD choosing the steps, 10 runs (84 to 86 atoms): 357 to 816 s each on 32 vCPUs (AMD EPYC, Intel Xeon).", "r²SCAN+rVV10 single point in VASP, after a rough start in RPBE, 10 runs (84 to 86 atoms): 288 to 1,123 s each on 32 vCPUs (AMD EPYC, Intel Xeon).", "r²SCAN+rVV10 relaxation of a molecule in VASP, with the learned potential PET-MAD choosing the steps (2 atoms): 57 s on 8 vCPUs (AMD EPYC).", "r²SCAN+rVV10 single point of a molecule in VASP, after a rough start in RPBE (2 atoms): 91 s on 8 vCPUs (AMD EPYC).", "r²SCAN+rVV10 search for saddles and their ends in VASP, with the learned potential PET-MAD choosing the steps, 2 runs (86 atoms): 8,505 to 8,637 s each on 32 vCPUs (AMD EPYC, Intel Xeon).", "search for the lowest product with the learned potential PET-MAD and D3(BJ) (86 atoms): 202 s on 16 vCPUs (AMD EPYC).", "rev-vdW-DF2 single point of a molecule in VASP, after a rough start in RPBE (2 atoms): 48 s on 8 vCPUs (AMD EPYC).", "RPBE single point of a molecule in VASP, after a rough start in RPBE (2 atoms): 26 s on 8 vCPUs (AMD EPYC).", "HSE06-D3(BJ) single point of a molecule in VASP, after a rough start in RPBE (2 atoms): 37 s on 8 vCPUs (AMD EPYC).", "rev-vdW-DF2 single point in VASP, after a rough start in RPBE, 4 runs (84 to 86 atoms): 228 to 343 s each on 16 vCPUs (AMD EPYC, Intel Xeon).", "RPBE single point in VASP, after a rough start in RPBE, 4 runs (84 to 86 atoms): 183 to 270 s each on 16 vCPUs (AMD EPYC, Intel Xeon).", "HSE06-D3(BJ) single point in VASP, after a rough start in RPBE, 4 runs (84 to 86 atoms): 819 to 997 s each on 32 vCPUs (AMD EPYC, Intel Xeon).", "r²SCAN+rVV10 force constants by finite differences in VASP, 4 runs (84 to 86 atoms): 4,565 to 10,028 s each on 32 vCPUs (AMD EPYC, Intel Xeon).", "r²SCAN+rVV10 force constants by finite differences in VASP (2 atoms): 359 s on 8 vCPUs (AMD EPYC)."]}